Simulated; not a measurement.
{"formula": "SrPuO3", "space_group": "Pnma", "property": "band gap", "method": {"name": "HSE06, without phonons or spin–orbit coupling", "program": "dft", "known_error": "We have no test on such magnets, and in our tests on four magnetic dioxides of actinides HSE06 missed the measured gap by 0.3 eV on average."}, "notes": ["Spin–orbit coupling, which is left out, splits a partly filled f shell, and may change this gap markedly.", "The remaining notes are on the crystal's structure and ground state.", "A partly filled 5f shell has several states in r²SCAN, and a calculation can end in one that is up to 0.1 eV per atom above the lowest, with another gap and another ranking of the magnetic orders.", "r²SCAN puts the filled 5f levels of plutonium too high and the empty ones too low, so the real gap may be much wider than r²SCAN's, as it was by 1.5 to 2 eV in our tests of three dioxides.", "r²SCAN can choose the wrong magnetic order, or give one to a crystal that really has none."], "caution": "The crystal's structure or ground state is in some doubt; see the notes after the results.", "values": {"band_gap_eV": 2.61, "gap_type": "direct", "valence_top_at": "Γ", "conduction_bottom_at": "Γ", "least_direct_gap_eV": 2.61, "band_gap_with_spin_orbit_eV": null}, "structure": {"cell": {"a": 6.147, "b": 8.557, "c": 5.96}, "sites": [["Sr", "4c", 0.0476, 0.25, 0.4862], ["Pu", "4a", 0, 0, 0], ["O", "4c", 0.4536, 0.25, 0.6034], ["O", "8d", 0.2054, 0.5574, 0.7026]], "relaxed_in": "r²SCAN", "starting_structure": "a calculated one from the Open Quantum Materials Database"}, "ground_state": {"method": "r²SCAN", "program": "dft", "energy_above_hull_meV_per_atom": 22, "band_gap_eV": 0.73, "band_gap_with_spin_orbit_eV": 0.81, "magnetic_order": "ferromagnetic"}, "notes_on_the_results": {"notes": ["Both edges belong to the majority spin.", "HSE06 with spin–orbit coupling isn't set up here for magnets. The change that the coupling makes in r²SCAN would leave a gap of 2.69 eV, but what it does to this partly filled shell there needn't hold in HSE06.", "The remaining notes are on the crystal's structure and ground state.", "The ground state's moments on plutonium are the spins alone, without the orbital moments that spin–orbit coupling brings. The real moments on plutonium, and their order, may be quite different, or they may vanish."]}, "run_times": {"this_property": ["HSE06 single point with band energies, 2 runs (20 atoms, 24 k-points, bands at 4 k-points, spin-polarised): 5.5 to 9.4 min each on 16 vCPUs.", "PBEsol+U single point, 2 runs (20 atoms, 8 k-points, spin-polarised): 15 to 26 s each on 4 vCPUs (Intel Xeon).", "PBEsol+U search for the lowest filling of the orbitals (20 atoms, 8 k-points, spin-polarised, light settings): 3.6 min on 4 vCPUs (Intel Xeon).", "Together these used 4.3 vCPU-hours."]}}